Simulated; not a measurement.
{"formula": "FeS2", "space_group": "Pa-3", "property": "an insulator's optical gap, which is its quasiparticle gap less the exciton's binding", "method": {"name": "G₀W₀ with the Wannier–Mott model, starting from the crystal as relaxed in r²SCAN", "program": "dft", "as_run": ["Optical gap by G₀W₀, with the Wannier–Mott model in place of the Bethe–Salpeter equation, in the DFT code, from r²SCAN's states on its structure from r²SCAN. Spin–orbit coupling, phonons and the ions' screening are left out."], "by_quantity": ["optical gap: G₀W₀ and the Wannier–Mott model, for the lowest exciton, which may be dark or indirect; with the binding by the Wannier–Mott model"], "in_general": "The lowest singlet exciton's binding energy is taken off G₀W₀'s gap from r²SCAN. Spin–orbit coupling, phonons and the ions' screening are left out. The result missed 45 measured optical gaps above 3 eV by 0.4 eV on average, against HSE06's 0.8. It averaged 0.3 eV too low above 5 eV. Those tests extrapolated the basis, where this calculation takes the DFT code's correction for it, and their errors needn't hold where compact d or f levels form a band edge. The DFT code calculates the quasiparticle levels and solves the equation. Our own scripts extrapolate both in k-points, apply the DFT code's correction for the incomplete basis, subtract the binding from the gap, and use the Wannier–Mott formula for an exciton that is too wide.", "caveats": ["No parameter was fitted to measurement, but r²SCAN is G₀W₀'s usual start here because it came nearest to measured gaps in tests, which may have included this crystal."]}, "notes": ["Optical gap by G₀W₀, with the Wannier–Mott model in place of the Bethe–Salpeter equation, in the DFT code, from r²SCAN's states on its structure from r²SCAN. Spin–orbit coupling, phonons and the ions' screening are left out."], "caution": "Some of these results are doubtful; see the notes after them.", "values": {"optical_gap_by_G₀W₀_and_the_Wannier–Mott_model_in_eV": "0.99 (with the binding by the Wannier–Mott model)", "energy_of_the_lowest_direct_exciton_by_G₀W₀_and_the_Wannier–Mott_model_in_eV": 1.03, "excess_of_the_least_direct_gap_over_the_band_gap_by_G₀W₀_before_the_exciton_in_eV": 0.04, "binding_energy_of_the_exciton_that_the_optical_gap_counts_in_eV": "0.03 (by the Wannier–Mott model)", "band_gap_by_G₀W₀_before_the_exciton_in_eV": 1.02, "is_found_to_have_a_dark_or_weak_lowest_exciton_with_no_bright_line_within_0.4_eV_(counted_as_no_if_its_brightness_isn't_calculated)": false}, "structure": {"cell": {"a": 5.403}, "sites": [["Fe", "4a", 0, 0, 0], ["S", "8c", 0.385, 0.385, 0.385]], "relaxed_in": "r²SCAN", "starting_structure": "a measured one from the Crystallography Open Database"}, "notes_on_the_results": {"notes": ["Band gap by G₀W₀: 1.02 eV, indirect, from X to Γ. The least direct gap is 1.06 eV, at Γ. Other k-points, in another valley or along a flat band, lie so near an edge in energy that whether the gap is direct is too close to tell. Taken at face value, the valence band is 0.01 eV lower at a point near k = (0.21, 0.21, 0.07) than at X. Here k is in the reciprocal axes of the conventional cell.", "The bands' curvature at r²SCAN's least direct gap suggests an exciton with a radius of 18 Å, too wide for the equation's k-meshes, so the equation wasn't tried. The Wannier–Mott model stands in, with r²SCAN's masses and an electronic permittivity of 15.13 by perturbation theory. It gives a binding energy of 0.03 eV. The exciton's brightness isn't calculated.", "Optical gap: 0.99 eV, with a numerical error of about 0.25 eV. That error's share from the basis isn't measured for this crystal, but is taken as 40% of G₀W₀'s correction for it, and at least 0.25 eV. The binding energy is taken off the band gap, which lies a little under the least direct one.", "The compact d levels of Fe converge very slowly with the basis in GW, so where they form a band edge, the gap rests on the DFT code's correction for that basis, and may be off by a few tenths of an eV. If the gap lies between d levels of Fe, it is among the least sure in GW, and two starts can differ by over 0.5 eV."], "on_the_method": {"caveats": ["The bands' curvature at r²SCAN's least direct gap suggests an exciton with a radius of 18 Å, too wide for the equation's k-meshes, so the equation wasn't tried. The Wannier–Mott model stands in, with r²SCAN's masses and an electronic permittivity of 15.13 by perturbation theory. It gives a binding energy of 0.03 eV.", "The compact d levels of Fe converge very slowly with the basis in GW, so where they form a band edge, the gap rests on the DFT code's correction for that basis, and may be off by a few tenths of an eV."], "uncertainty_of_the_calculation": {"optical gap": "0.25 eV"}}}, "run_times": {"this_calculation": ["G₀W₀@r²SCAN quasiparticle energies with their ground state, 2 runs (12 atoms, 414 bands, 100 eV screening cutoff): 2.5 min (32 k-points) and 4.2 min (54 k-points) on 4 vCPUs (Intel Xeon).", "G₀W₀@r²SCAN quasiparticle energies without the basis correction, with their ground state (12 atoms, 54 k-points, 414 bands, 100 eV screening cutoff): 29 s on 4 vCPUs (Intel Xeon).", "G₀W₀@r²SCAN quasiparticle energies with the basis correction, with their ground state (12 atoms, 54 k-points, 279 bands, 100 eV screening cutoff): 28 s on 4 vCPUs (Intel Xeon).", "r²SCAN single point with band energies, 2 runs (12 atoms): 10 s (128 k-points, bands at 8 k-points) and 15 s (250 k-points, bands at 53 k-points) on 4 vCPUs (Intel Xeon).", "r²SCAN DFPT permittivity and Born charges with their ground state (12 atoms, 250 k-points, 360-point k-mesh for the field's response in a reduced basis, 768-point k-mesh for the sum of the electric susceptibility): 1.9 min on 16 vCPUs (Intel Xeon).", "Together these used 63 vCPU-minutes."]}}